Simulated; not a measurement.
{"subject": "diamond with Sn on 3.12% of the C sites (5.5×10²¹ cm⁻³)", "series": ["Dopants on 3.12% of the C sites of diamond (5.5×10²¹ cm⁻³)", "Sn in diamond"], "host": {"name": "diamond", "space_group": "Fd-3m", "conventional_vectors_ang": {"a": [3.56, 0.0, 0.0], "b": [0.0, 3.56, 0.0], "c": [0.0, 0.0, 3.56]}, "about": "Its lattice was relaxed beforehand in our DFT code, with r²SCAN.", "conduction_edge_at": "0.73 of the way from Γ to X", "valence_edge_at": "Γ"}, "cell": {"about": "One neutral dopant in a periodic cell with the undoped lattice, so the dopants form an ordered array, all of them substitutional, with no pairs, clusters or compensating defects. It doesn't show whether so much can be dissolved, or how much of it would be active in a real sample. In particular, one neutral dopant can't form a negative DX centre by taking another's electron.", "formula": "C31Sn", "nearest_dopants_apart_ang": 6.2, "vectors_ang": [[-3.56, 3.56, 3.56], [3.56, -3.56, 3.56], [3.56, 3.56, -3.56]]}, "structure": {"method": "r²SCAN in VASP 6.6.1 (our patched build), on a k-mesh of 4×4×4, shifted off Γ, with our own optimiser. PBEsol first relaxed 6 starts with no symmetry in a cell of 64 atoms: the dopant on its site, with its neighbours moved out or in, with a bond broken in either of two ways, and shaken. r²SCAN then relaxed the lowest few there, each with the symmetry that it nearly had, and the best once more with no symmetry and a bond stretched. The lowest, and up to three others that might be lower at this concentration, were then relaxed in this cell. A form with less symmetry is taken only if it's lower by about 0.03 eV. In r²SCAN, a dopant whose valence differs from the replaced atom's began with a moment, and unless one is given lost it, or was lower without it. A hybrid's own relaxation, which wasn't run, might trap a carrier that this leaves free.", "site": "C site, beside 4 C", "point_group": "-43m", "keeps_the_site's_symmetry": true, "dopant's_move_ang": 0.0, "bonds_ang": ["C 1.874", "C 1.874", "C 1.874", "C 1.874"], "the_replaced_atom's_bonds_ang": ["C 1.541", "C 1.541", "C 1.541", "C 1.541"], "atoms_near_the_dopant_ang": ["Sn 0.000 0.000 0.000", "C -1.082 -1.082 -1.082", "C 1.082 1.082 -1.082", "C 1.082 -1.082 1.082", "C -1.082 1.082 1.082", "C 0.036 -1.827 1.827", "C 0.036 1.827 -1.827", "C -1.827 0.036 1.827", "C 1.827 1.827 -0.036", "C 1.827 -0.036 1.827", "C -1.827 1.827 0.036", "C -0.036 1.827 1.827", "C -0.036 -1.827 -1.827", "C 1.827 0.036 -1.827", "C 1.827 -1.827 0.036", "C -1.827 -0.036 -1.827", "C -1.827 -1.827 -0.036", "C -0.858 -2.683 0.858", "C 2.683 -0.858 -0.858", "C -0.858 0.858 -2.683", "C -2.683 -0.858 0.858", "C -2.683 0.858 -0.858", "C -0.858 2.683 -0.858", "C -0.858 -0.858 2.683", "C 2.683 0.858 0.858", "C 0.858 -0.858 -2.683", "C 0.858 -2.683 -0.858", "C 0.858 2.683 0.858", "C 0.858 0.858 2.683"]}, "lattice_strain": {"method": "r²SCAN in VASP 6.6.1 (our patched build): the doped cell's stress, less the undoped cell's and corrected for the plane waves' cutoff and the forces left on its atoms, over the host's stiffness. This is the strain that would free the cell, to first order, averaged over the dopant's orientations. It includes the free carriers' own effect. The bands below are at the undoped lattice, and the gap's further change is the undoped host's under this strain, in r²SCAN.", "known_error": "Against measured lattices, for 17 dopants in Si, Ge, diamond, GaAs, GaSb and two oxides, the median error in the strain over the dopants' density was 0.25 Å³, or 9%, with every sign right, which passed our check. In those oxides, Nb's in SrTiO₃ was 1% too large, and Sn's in In₂O₃ 37% too small. It has no layered host.", "mean_linear_strain_percent": 3.266, "linear_strain_over_the_dopants'_density_ang3": 5.89, "gap's_further_change_eV": -0.225}, "bands": {"method": "Each method is a self-consistent run in VASP 6.6.1 (our patched build) on the structure above, with a Gaussian smearing of 0.08 eV and no spin–orbit coupling. Our own script unfolds its orbitals by projecting them on the host's Bloch states. A doped cell's band edge is where most of the weight of the host's edge state has gone, so the dopant's own states may lie in the gap beyond it. Where the dopant splits degenerate states, an edge or valley is the mean of those that fold onto one k-point of the cell. Changes are from the same cell with no dopant, and an edge's own shift is against the mean potential at the cores of the host's atoms beyond the dopant's neighbours. A share on an atom is that of the weight within all the atoms' spheres. Carriers count as free where over half of their orbital (or 35%, if that gives a whole number of them) lies on the host's few states nearest the edge, or nearly all on its nearest dozen, and the edge itself holds some. Two filled orbitals that share one such state evenly count as one. The plane waves reach 430 eV, with the PAW files C_GW and Sn_d. The array folds host states near the conduction edge onto each other, and the dopant's self-consistent potential mixes them. The scattering potential is the root-mean-square matrix element between those that first become nearly level, about 0.34 eV from the edge and 1.25 Å⁻¹ apart, times the cell's volume. Where a second band is nearly level at the same wavevector, the mean includes the element with it too, which may be zero by symmetry. In the Born approximation the rate of scattering between them goes as its square. It isn't a mobility, and says nothing of scattering between other states. It's left out where the dopant mixes them strongly with further levels. Levels are from the doped cell's valence edge, and their ranges are over the k-points that were run. The dopant's own are the states with over a quarter of their weight on it, within the energies that were looked at.", "known_error": "For 11 isovalent dopants in tetrahedral hosts and In₂O₃, HSE06's change of gap, with the lattice free, always had the measured sign, and a median error of 0.02 eV, or 18% (15 to 34% in the meta-GGAs). It missed our check on the differences between one host's dopants. In our tests on F in ZnO and Al in Si, a cutoff of 620 eV with finer grids moved the meta-GGAs' change of gap, Fermi level and mass by at most 1%. For Al in 54 atoms of Si, a finer k-mesh moved HSE06's by 3%, 1% and under 1%. The array's shape matters. For 147 dopants in two shapes of cell, scaled to one concentration, r²SCAN's change of gap differed by a median of 0.012 eV (28% of it), and for one in ten by over 0.04 eV, or more than its own size.", "HSE06, a screened hybrid": {"k_mesh": "3×3×3, through Γ", "spin": "It was run without spin.", "outcome": "It gives no free carriers.", "undoped_gap_eV": 5.296, "gap_change_eV": -0.785, "conduction_edge": {"shift_eV": -0.012, "weight_kept_percent": 85, "on_the_dopant_percent": 8.8}, "valence_edge": {"shift_eV": 0.773, "weight_kept_percent": 62, "on_the_dopant_percent": 17.0, "split_between": [{"shift_eV": -1.535, "weight_percent": 29}, {"shift_eV": 0.773, "weight_percent": 62}]}, "gap_between_the_cell's_filled_and_empty_bands_at_the_k_points_run_eV": 4.406, "conduction_band_at_the_level_that_one_electron_for_each_dopant_would_reach": {"slope_over_the_undoped_band's": 0.92, "at_each_pair_of_k_points": [0.93, 0.92, 0.92, 0.92], "with_only_the_seven_nearest_put_down_to_the_array": 0.91, "with_the_array's_own_slowing": 0.84, "weight_kept_percent": 79, "on_the_dopant_percent": 9.0, "mostly_in_its_shell": "d", "on_the_replaced_atom_when_undoped_percent": 3.1}, "scattering_potential_for_electrons_eV_ang3": 35.0, "dopant's_own_levels": [{"shell": "p", "lies": "in the valence band", "mean_eV": -1.17, "range_eV": [-1.31, -1.07], "filled_percent": 100, "on_the_dopant_percent": 28}], "energies_looked_at_eV": [-2.3, 8.0], "notes": ["The cell's own gap is narrower than that between these edges, since other states lie between them."]}, "r²SCAN, a meta-GGA": {"k_mesh": "6×6×6, shifted off Γ", "spin": "It was run without spin.", "outcome": "It gives no free carriers.", "undoped_gap_eV": 4.331, "gap_change_eV": -0.771, "conduction_edge": {"shift_eV": 0.008, "weight_kept_percent": 83, "on_the_dopant_percent": 7.6}, "valence_edge": {"shift_eV": 0.778, "weight_kept_percent": 62, "on_the_dopant_percent": 17.0, "split_between": [{"shift_eV": -1.493, "weight_percent": 29}, {"shift_eV": 0.778, "weight_percent": 62}]}, "gap_between_the_cell's_filled_and_empty_bands_at_the_k_points_run_eV": 3.403, "conduction_band_at_the_level_that_one_electron_for_each_dopant_would_reach": {"slope_over_the_undoped_band's": 0.93, "at_each_pair_of_k_points": [0.93, 0.92, 0.92, 0.93], "with_only_the_seven_nearest_put_down_to_the_array": 0.91, "with_the_array's_own_slowing": 0.85, "weight_kept_percent": 78, "on_the_dopant_percent": 7.8, "mostly_in_its_shell": "d", "on_the_replaced_atom_when_undoped_percent": 3.1}, "scattering_potential_for_electrons_eV_ang3": 36.0, "dopant's_own_levels": [{"shell": "p", "lies": "in the valence band", "mean_eV": -1.42, "range_eV": [-1.74, -0.97], "filled_percent": 100, "on_the_dopant_percent": 29}], "energies_looked_at_eV": [-2.9, 7.1], "notes": ["The cell's own gap is narrower than that between these edges, since other states lie between them."]}, "TASK, a meta-GGA made for band gaps": {"k_mesh": "6×6×6, shifted off Γ", "spin": "It was run without spin.", "outcome": "It gives no free carriers.", "undoped_gap_eV": 4.302, "gap_change_eV": -0.76, "conduction_edge": {"shift_eV": 0.035, "weight_kept_percent": 81, "on_the_dopant_percent": 6.8}, "valence_edge": {"shift_eV": 0.795, "weight_kept_percent": 64, "on_the_dopant_percent": 16.0, "split_between": [{"shift_eV": -1.656, "weight_percent": 26}, {"shift_eV": 0.795, "weight_percent": 64}]}, "gap_between_the_cell's_filled_and_empty_bands_at_the_k_points_run_eV": 3.337, "conduction_band_at_the_level_that_one_electron_for_each_dopant_would_reach": {"slope_over_the_undoped_band's": 0.93, "at_each_pair_of_k_points": [0.93, 0.93, 0.93, 0.93], "with_only_the_seven_nearest_put_down_to_the_array": 0.91, "with_the_array's_own_slowing": 0.85, "weight_kept_percent": 78, "on_the_dopant_percent": 7.2, "mostly_in_its_shell": "d", "on_the_replaced_atom_when_undoped_percent": 3.1}, "scattering_potential_for_electrons_eV_ang3": 39.0, "dopant's_own_levels": [{"shell": "p", "lies": "in the valence band", "mean_eV": -1.58, "range_eV": [-1.95, -1.11], "filled_percent": 100, "on_the_dopant_percent": 28}], "energies_looked_at_eV": [-3.1, 7.0], "notes": ["The cell's own gap is narrower than that between these edges, since other states lie between them."]}, "LAK, a meta-GGA made for gaps and bonding": {"k_mesh": "6×6×6, shifted off Γ", "spin": "It was run without spin.", "outcome": "It gives no free carriers.", "undoped_gap_eV": 4.751, "gap_change_eV": -0.865, "conduction_edge": {"shift_eV": -0.002, "weight_kept_percent": 81, "on_the_dopant_percent": 7.1}, "valence_edge": {"shift_eV": 0.863, "weight_kept_percent": 60, "on_the_dopant_percent": 18.0, "split_between": [{"shift_eV": -1.482, "weight_percent": 30}, {"shift_eV": 0.863, "weight_percent": 60}]}, "gap_between_the_cell's_filled_and_empty_bands_at_the_k_points_run_eV": 3.686, "conduction_band_at_the_level_that_one_electron_for_each_dopant_would_reach": {"slope_over_the_undoped_band's": 0.93, "at_each_pair_of_k_points": [0.93, 0.92, 0.92, 0.93], "with_only_the_seven_nearest_put_down_to_the_array": 0.91, "with_the_array's_own_slowing": 0.85, "weight_kept_percent": 77, "on_the_dopant_percent": 7.6, "mostly_in_its_shell": "d", "on_the_replaced_atom_when_undoped_percent": 3.1}, "scattering_potential_for_electrons_eV_ang3": 37.0, "dopant's_own_levels": [{"shell": "p", "lies": "in the valence band", "mean_eV": -1.3, "range_eV": [-1.71, -0.79], "filled_percent": 100, "on_the_dopant_percent": 29}], "energies_looked_at_eV": [-3.0, 7.4], "notes": ["The cell's own gap is narrower than that between these edges, since other states lie between them."]}, "agreement": "The methods agree on the number of free carriers. At the undoped lattice the gap narrows in HSE06, r²SCAN, TASK and LAK."}, "repeat_in_a_second_code": {"method": "This case was drawn to be run in PBEsol in both VASP and Quantum ESPRESSO 7.5 (PseudoDojo's norm-conserving potentials, at 90 Ry), on the same structure and k-points. That tests the programs and potentials, and not the functional or our unfolding, since both take VASP's weights. Nor are these strains predictions, as the atoms aren't at rest in PBEsol.", "gap_change_eV": {"VASP": -0.749, "Quantum ESPRESSO": -0.739, "difference_percent": 1}, "conduction_band's_slope_over_the_undoped_one's": {"VASP": 0.922, "Quantum ESPRESSO": 0.923, "difference_percent": 0}, "scattering_potential_for_electrons_eV_ang3": {"VASP": 35, "Quantum ESPRESSO": 35, "difference_percent": 0}, "linear_strain_over_the_dopants'_density_ang3": {"VASP": 5.68, "Quantum ESPRESSO": 5.75, "difference_percent": 1}}, "run_times": ["PBEsol bands of the doped cell in Quantum ESPRESSO (32 atoms): 73 s on 32 vCPUs (Intel Xeon).", "PBEsol bands of the undoped cell in Quantum ESPRESSO (32 atoms): 53 s on 32 vCPUs (Intel Xeon)."]}